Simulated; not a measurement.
{"formula": "SrMgGa2Al", "space_group": "I-4m2", "property": "Bader charges", "method": {"name": "r²SCAN, with Bader's analysis of the density", "program": "our DFT code", "known_error": "In our tests on over 100 crystals, our DFT code's and VASP's mean charges of an element differed by 0.01 e in the median, and by about 0.3 e at most, in perchlorates, where our DFT code's match a calculation with all the electrons."}, "notes": ["A Bader charge is not an oxidation state: in a salt it's usually smaller, and in an alloy it also counts how the atoms share the space.", "Our own script averages the atoms' charges, and gives any maximum of the density on a bond between two like atoms of a non-metal or metalloid to those atoms.", "Electrons between the atoms, as in an electride, count as an atom's unless the density has a maximum there."], "values": {"mean_charges_e": {"Sr": 1.35, "Mg": 1.47, "Ga": -1.66, "Al": 0.51}, "mean_basin_volumes_Å3": {"Sr": 19.9, "Mg": 7.3, "Ga": 32.5, "Al": 18.9}}, "structure": {"cell": {"a": 4.399, "c": 11.476}, "sites": [["Sr", "2a", 0, 0, 0], ["Mg", "2c", 0, 0.5, 0.25], ["Ga", "4e", 0, 0, 0.389], ["Al", "2d", 0, 0.5, 0.75]], "relaxed_in": "r²SCAN", "starting_structure": "a calculated one from the Alexandria database"}, "ground_state": {"method": "r²SCAN", "program": "our DFT code", "energy_above_hull_meV_per_atom": 0, "magnetic_order": "none"}, "run_times": {"this_property": ["Our DFT code, r²SCAN single point with Bader charges (5 atoms, 864 k-points): 18 s on 4 vCPUs (AMD EPYC)."]}}